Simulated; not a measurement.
{"material": "amorphous SiO₂/largely crystalline HfO₂ with an oxide layer of W, at 10.9×10¹⁴ cations/cm²", "family": "thinner and thicker dipole layers between amorphous silica and largely crystalline hafnia", "design": {"dopant": "W", "codopant": null, "share": 50, "cations": 12}, "added_cations_1e14_per_cm2": {"W": 10.88}, "method": "Learned potentials made this structure. NEP89 quenched the two films, and PET-MAD relaxed them, and then, with every mass set to 25 u, melted the middle of the stack at 5000 K, held it at 3200 K for 4.5 ps, cooled it to 1400 K in 9 ps and then to 100 K, and relaxed it. r²SCAN at 500 eV (PAW, Γ point, dipole correction) then relaxed it for up to 12 steps, towards 0.12 eV/Å. Atoms tagged 0 stayed where the potentials put them, and those tagged 2 moved as one body. The undoped stacks' and crystalline oxides' values were calculated beforehand in the DFT code, with the same PAW files. A threshold shift is the vacuum step of a blank, which is the same stack with a layer of HfO₂, less this stack's. Each film's order is measured by the strongest Bragg peak of its outermost 12 cations, which is 1 in a perfect crystal. With only that many atoms, even a glass has a sizeable peak by chance. They are mostly atoms that are held during the melt, so either film can be less ordered nearer the layer. A cell counts only if a chain of bonds to oxygen joins the silica to the hafnia. By our own rule, a bond is within 1.25 times the sum of two covalent radii, or 3.1 Å for Ag, Cd, Hg, Tl, Pb, Bi and Po. This test wasn't applied to the blank's cells, or to those of the check against measurements. The blank's layer has as many cations as this one. What HSE06 adds to the blank is taken from a blank with eight.", "check_against_measurements": "At this dose the method failed its check. With La, Al and Y, mean shifts from the blank were 0.37 V off, where predicting no shift gives 0.29, though the three came out in the measured order. From the stack with no layer, which wasn't the check's zero, they were 0.20 V off. The measured values were interpolated or scaled from other doses, and the other elements and quantities are unchecked at this one. No measured shift was compared for W.", "limits": "There is no silicon channel, gate metal or fixed charge, and the layer was put at the interface by hand. The potentials have no explicit long-range electrostatics. PET-MAD's energies favour large dipoles more than r²SCAN's do, so it probably exaggerates differences between layers. The slab's free faces can set its gap. The melt's height is fixed by an assumed volume for each oxide, which the added thickness mostly repeats.", "zero_of_the_shifts": "The blank only adds HfO₂ to HfO₂, which should shift nothing, yet its vacuum step lies 0.41 ± 0.05 V from that of the stack with no layer, for an unknown cause. So the zero of these shifts is unsure by about that much, and those from the blank were mostly more negative than the measured ones. This layer's mean shift is negative from the blank and positive from the stack with no layer, so the calculation doesn't show which way it moves a threshold.", "threshold_shift_of_all_cells_V": {"mean": -0.392, "standard_error": 0.086, "cells": 108, "mean_from_the_stack_with_no_layer": 0.01}, "r2SCAN": {"vacuum_step_hafnia_less_silica_eV": -0.678, "slab_gap_eV": 2.718, "highest_filled_state_shares": {"O": 0.95, "Si": 0.0, "Hf": 0.04, "W": 0.01}, "lowest_empty_state_shares": {"O": 0.37, "Si": 0.0, "Hf": 0.06, "W": 0.57}, "threshold_shift_V": -1.367, "largest_force_left_eV_per_angstrom": 0.099, "dopants": {"W": {"effective_coordination_number": 4.19, "oxygen_bond_angstrom": 1.816, "share_of_its_oxygens_on_Si": 0.04, "share_of_its_oxygens_on_Hf": 0.41}}, "strongest_Bragg_peak_of_the_outermost": {"Hf": 1.0, "Si": 0.57}, "fewest_bonds_to_cut_to_part_the_films": 2, "Si_O_Si_bridges": 47, "oxygens_on_one_Si": 2, "O_O_bonds": 0}, "structure_from_the_learned_potentials": {"cell_angstrom": [10.5, 10.5, 33.0], "elements": "O O O O Si O O Si O O O Si O O Si O O Si O O O O O O O O O O Si O Si O Si O O Si O Si O O O O Si O Si O O Si O O Si Si Si O O Si O O O O O Si Si O Si Si O Si Si Si O O O O O O O O O O Hf Hf Hf Hf Hf O Hf O O Hf Hf O O O O O O O O Hf O O O Hf Hf O Hf O O Hf Hf O Hf O O Hf O O O O O O Hf O O Hf Hf Hf O O Hf Hf Hf O Hf O O O O O O O O O O O W O W O O O O O O O O O O O W O O O O W O O O W O O O O O O O O W O W O W W W O O W W O O O", "tags": "010000101011000010001100101101100111011101101010101010001111111000110110212121212221211122121222221122121221111222212111122112112111222211111221111111111111111111111111111111111111111111111111", "positions_angstrom": [[1.927, 1.31, 7.754], [8.315, 8.385, 12.307], [3.949, 4.829, 5.983], [0.362, 1.265, 5.633], [1.901, 1.433, 6.121], [4.692, 8.739, 5.499], [6.865, 6.216, 12.409], [2.369, 4.428, 6.113], [1.163, 1.361, 12.546], [0.579, 6.617, 7.557], [5.329, 0.886, 20.016], [5.658, 5.381, 11.732], [9.398, 4.539, 7.334], [5.057, 4.369, 8.183], [8.849, 8.543, 6.178], [2.846, 0.21, 5.607], [0.902, 9.295, 12.026], [0.757, 1.27, 8.87], [10.086, 7.746, 5.457], [2.122, 8.178, 5.978], [9.289, 0.342, 12.25], [9.459, 5.972, 11.923], [7.41, 8.107, 5.546], [7.438, 3.297, 8.559], [5.223, 2.663, 10.088], [5.612, 6.641, 6.792], [4.943, 7.853, 9.562], [2.538, 8.156, 10.398], [5.364, 5.053, 6.753], [0.348, 3.811, 12.01], [4.41, 2.726, 11.498], [6.166, 9.104, 7.617], [8.04, 3.655, 7.082], [2.839, 3.089, 11.429], [0.182, 5.144, 9.693], [8.953, 8.261, 9.35], [9.86, 1.13, 8.066], [0.268, 0.044, 12.833], [4.51, 1.221, 12.075], [0.772, 2.372, 10.005], [2.357, 2.89, 5.559], [8.433, 9.67, 9.997], [8.175, 6.892, 11.685], [6.804, 4.389, 6.271], [1.286, 2.607, 11.533], [1.598, 4.3, 7.568], [4.542, 9.04, 11.894], [5.981, 8.136, 6.309], [6.762, 0.018, 11.846], [1.528, 5.65, 5.358], [5.231, 10.435, 11.406], [9.491, 1.085, 6.479], [6.061, 3.782, 9.282], [8.904, 10.156, 6.027], [3.611, 9.394, 7.805], [0.962, 7.053, 6.039], [5.103, 3.964, 12.333], [10.479, 8.044, 9.874], [8.053, 7.1, 10.06], [1.12, 10.369, 9.647], [6.316, 4.999, 10.308], [8.196, 9.856, 11.611], [4.034, 7.862, 10.897], [8.875, 8.168, 7.753], [4.966, 9.235, 8.696], [0.256, 5.11, 8.072], [2.564, 7.749, 13.919], [0.279, 5.277, 11.329], [3.306, 9.262, 6.205], [1.15, 8.986, 10.464], [5.102, 10.433, 9.769], [8.444, 2.309, 6.258], [2.539, 6.691, 27.58], [9.469, 10.238, 20.138], [2.535, 1.442, 27.583], [1.24, 3.462, 22.82], [6.037, 9.132, 27.639], [0.826, 0.389, 22.04], [4.284, 1.482, 25.629], [6.033, 5.65, 23.981], [9.537, 5.32, 26.108], [4.287, 2.735, 27.213], [0.788, 7.984, 27.21], [1.962, 9.188, 18.223], [7.786, 7.984, 27.21], [9.702, 2.244, 22.048], [0.679, 7.156, 23.529], [2.484, 8.312, 23.909], [7.786, 1.484, 25.628], [0.787, 2.734, 27.211], [0.629, 1.674, 23.56], [2.538, 9.132, 27.642], [9.484, 5.603, 23.719], [0.788, 4.206, 25.822], [0.783, 1.483, 25.627], [2.537, 3.883, 27.64], [9.536, 6.688, 27.581], [7.784, 6.734, 25.626], [7.846, 8.523, 21.874], [9.51, 9.718, 22.163], [6.035, 6.691, 27.58], [9.537, 3.88, 27.634], [10.421, 7.166, 14.29], [2.539, 0.07, 26.114], [6.193, 9.764, 22.087], [6.037, 1.442, 27.583], [6.037, 5.32, 26.11], [4.478, 5.789, 21.871], [7.719, 0.546, 22.064], [7.694, 7.075, 23.371], [4.456, 1.56, 23.568], [7.786, 9.457, 25.823], [6.037, 0.071, 26.113], [9.538, 9.128, 27.634], [6.038, 3.882, 27.637], [8.004, 1.949, 23.53], [4.285, 6.732, 25.624], [9.532, 4.544, 16.048], [5.879, 8.183, 23.42], [0.68, 8.467, 22.003], [6.132, 2.8, 23.667], [4.287, 4.205, 25.823], [4.286, 7.982, 27.21], [4.276, 0.085, 22.203], [6.044, 0.296, 23.995], [7.787, 2.735, 27.211], [2.394, 9.677, 22.246], [5.986, 4.374, 22.362], [4.287, 9.455, 25.824], [2.643, 5.622, 23.845], [2.665, 4.666, 21.994], [4.148, 7.1, 23.545], [9.538, 0.07, 26.111], [0.791, 9.456, 25.824], [2.537, 5.32, 26.11], [7.786, 4.207, 25.822], [1.47, 8.277, 16.481], [2.529, 5.723, 20.2], [9.426, 8.153, 23.761], [2.611, 2.368, 20.174], [2.522, 0.681, 23.939], [9.537, 1.438, 27.583], [0.786, 6.731, 25.626], [9.517, 0.342, 23.963], [5.427, 9.394, 17.42], [7.952, 10.297, 17.588], [5.633, 5.487, 15.624], [8.653, 2.147, 14.996], [6.895, 8.833, 16.727], [6.923, 4.281, 15.374], [0.995, 7.826, 19.354], [4.568, 2.362, 18.281], [4.604, 4.917, 16.842], [2.714, 10.064, 20.108], [0.789, 5.769, 22.017], [7.186, 6.051, 21.619], [9.045, 8.38, 16.289], [6.834, 9.483, 15.145], [0.196, 10.07, 14.39], [5.439, 8.541, 20.5], [0.616, 6.126, 19.846], [10.077, 4.345, 20.608], [9.453, 2.197, 17.682], [4.589, 5.788, 14.125], [6.392, 7.011, 16.233], [2.754, 6.124, 13.435], [6.942, 3.014, 17.574], [2.82, 0.501, 17.792], [9.627, 3.024, 24.25], [0.039, 8.467, 15.367], [3.36, 7.872, 21.699], [9.377, 6.815, 20.33], [4.044, 3.261, 22.462], [0.237, 10.291, 17.881], [0.445, 5.373, 18.348], [1.647, 5.995, 11.878], [7.808, 1.594, 19.559], [7.506, 7.843, 18.581], [9.224, 0.552, 18.545], [5.621, 6.151, 19.511], [9.87, 4.109, 22.378], [1.954, 5.161, 14.575], [6.257, 2.422, 19.136], [4.3, 7.203, 20.145], [8.489, 3.223, 16.311], [4.295, 6.384, 11.617], [6.058, 3.658, 20.382], [7.642, 6.485, 19.72], [3.52, 1.152, 19.341], [8.008, 5.124, 18.776], [7.984, 3.849, 22.452], [3.507, 7.805, 18.681]]}, "structure_after_r2SCAN": {"cell_angstrom": [10.5, 10.5, 33.0], "elements": "O O O O Si O O Si O O O Si O O Si O O Si O O O O O O O O O O Si O Si O Si O O Si O Si O O O O Si O Si O O Si O O Si Si Si O O Si O O O O O Si Si O Si Si O Si Si Si O O O O O O O O O O Hf Hf Hf Hf Hf O Hf O O Hf Hf O O O O O O O O Hf O O O Hf Hf O Hf O O Hf Hf O Hf O O Hf O O O O O O Hf O O Hf Hf Hf O O Hf Hf Hf O Hf O O O O O O O O O O O W O W O O O O O O O O O O O W O O O O W O O O W O O O O O O O O W O W O W W W O O W W O O O", "tags": "010000101011000010001100101101100111011101101010101010001111111000110110212121212221211122121222221122121221111222212111122112112111222211111221111111111111111111111111111111111111111111111111", "positions_angstrom": [[1.927, 1.31, 7.754], [8.27, 8.451, 12.272], [3.949, 4.829, 5.983], [0.362, 1.265, 5.633], [1.901, 1.433, 6.121], [4.692, 8.739, 5.499], [6.791, 6.287, 12.402], [2.369, 4.428, 6.113], [1.148, 1.414, 12.489], [0.579, 6.617, 7.557], [4.752, 1.609, 20.171], [5.609, 5.417, 11.721], [9.398, 4.539, 7.334], [5.057, 4.369, 8.183], [8.849, 8.543, 6.178], [2.846, 0.21, 5.607], [0.844, 9.344, 12.042], [0.757, 1.27, 8.87], [10.086, 7.746, 5.457], [2.122, 8.178, 5.978], [9.253, 0.429, 12.113], [9.392, 6.002, 11.932], [7.41, 8.107, 5.546], [7.438, 3.297, 8.559], [5.229, 2.68, 10.106], [5.612, 6.641, 6.792], [4.92, 7.859, 9.561], [2.508, 8.19, 10.422], [5.364, 5.053, 6.753], [0.313, 3.846, 11.983], [4.389, 2.762, 11.501], [6.166, 9.104, 7.617], [8.04, 3.655, 7.082], [2.823, 3.15, 11.394], [0.146, 5.173, 9.689], [8.919, 8.278, 9.348], [9.86, 1.13, 8.066], [0.201, 0.138, 12.769], [4.45, 1.248, 12.06], [0.768, 2.413, 9.964], [2.357, 2.89, 5.559], [8.365, 9.691, 9.941], [8.118, 6.939, 11.687], [6.804, 4.389, 6.271], [1.273, 2.667, 11.489], [1.598, 4.3, 7.568], [4.528, 9.055, 11.889], [5.981, 8.136, 6.309], [6.72, 0.075, 11.811], [1.528, 5.65, 5.358], [5.184, 10.465, 11.4], [9.491, 1.085, 6.479], [6.064, 3.793, 9.289], [8.904, 10.156, 6.027], [3.611, 9.394, 7.805], [0.962, 7.053, 6.039], [5.067, 4.005, 12.342], [10.441, 8.079, 9.89], [8.012, 7.125, 10.056], [1.112, 10.388, 9.663], [6.296, 5.018, 10.314], [8.144, 9.912, 11.55], [4.009, 7.877, 10.895], [8.875, 8.168, 7.753], [4.966, 9.235, 8.696], [0.256, 5.11, 8.072], [2.424, 7.853, 13.929], [0.214, 5.32, 11.324], [3.306, 9.262, 6.205], [1.117, 9.009, 10.489], [5.071, 10.442, 9.76], [8.444, 2.309, 6.258], [2.063, 7.572, 27.661], [9.089, 10.874, 20.189], [2.059, 2.322, 27.664], [0.756, 4.307, 22.878], [5.561, 10.012, 27.719], [0.33, 1.204, 22.131], [3.808, 2.362, 25.709], [5.566, 6.5, 24.045], [9.062, 6.2, 26.189], [3.811, 3.615, 27.293], [0.312, 8.864, 27.291], [1.594, 9.894, 18.219], [7.31, 8.864, 27.291], [9.21, 3.091, 22.122], [0.218, 7.978, 23.611], [2.007, 9.168, 23.987], [7.31, 2.364, 25.708], [0.311, 3.614, 27.292], [0.142, 2.52, 23.641], [2.062, 10.012, 27.723], [9.069, 6.422, 23.83], [0.313, 5.086, 25.903], [0.307, 2.363, 25.707], [2.062, 4.763, 27.721], [9.06, 7.568, 27.661], [7.308, 7.614, 25.706], [7.356, 9.361, 21.953], [9.036, 10.519, 22.277], [5.559, 7.571, 27.661], [9.061, 4.76, 27.714], [10.223, 7.409, 14.463], [2.064, 0.95, 26.194], [5.72, 10.618, 22.125], [5.561, 2.322, 27.664], [5.561, 6.201, 26.19], [4.015, 6.614, 21.985], [7.27, 1.378, 22.139], [7.191, 7.91, 23.423], [3.968, 2.396, 23.644], [7.311, 10.337, 25.903], [5.561, 0.951, 26.193], [9.062, 10.008, 27.714], [5.562, 4.762, 27.718], [7.505, 2.782, 23.63], [3.809, 7.612, 25.704], [9.47, 5.039, 16.294], [5.401, 9.038, 23.482], [0.212, 9.259, 22.071], [5.619, 3.649, 23.753], [3.811, 5.085, 25.904], [3.811, 8.863, 27.291], [3.783, 0.865, 22.336], [5.594, 1.167, 24.055], [7.312, 3.615, 27.292], [1.904, 10.5, 22.323], [5.52, 5.189, 22.416], [3.811, 10.335, 25.904], [2.146, 6.489, 23.925], [2.198, 5.514, 22.098], [3.685, 7.963, 23.634], [9.063, 0.95, 26.191], [0.315, 10.337, 25.905], [2.062, 6.2, 26.191], [7.311, 5.087, 25.902], [1.154, 8.769, 16.588], [2.079, 6.573, 20.314], [8.95, 8.972, 23.82], [2.097, 3.16, 20.102], [2.033, 1.543, 24.024], [9.061, 2.318, 27.664], [0.31, 7.611, 25.707], [9.041, 1.176, 24.051], [5.02, 10.051, 17.069], [7.636, 10.895, 17.445], [5.484, 6.028, 15.67], [8.483, 2.665, 15.345], [6.565, 9.528, 16.544], [6.869, 4.911, 15.556], [0.57, 8.667, 19.44], [4.206, 3.029, 18.304], [4.542, 5.614, 17.009], [2.223, 10.858, 20.159], [0.307, 6.595, 22.057], [6.756, 6.864, 21.666], [8.692, 8.811, 16.267], [6.667, 10.166, 14.961], [0.012, 10.294, 14.34], [5.003, 9.272, 20.592], [0.117, 7.021, 19.981], [9.399, 5.252, 20.722], [9.144, 2.839, 18.06], [4.408, 5.897, 14.164], [6.095, 7.69, 15.957], [2.595, 6.22, 13.48], [6.676, 3.708, 17.776], [2.405, 1.208, 17.794], [9.146, 3.832, 24.353], [-0.256, 8.797, 15.439], [2.898, 8.692, 21.781], [8.848, 7.707, 20.269], [3.552, 4.071, 22.491], [-0.192, 10.862, 17.847], [0.044, 6.169, 18.531], [1.558, 6.065, 11.876], [7.177, 1.887, 19.509], [6.917, 8.577, 18.514], [8.823, 1.1, 18.587], [5.123, 6.834, 19.642], [9.364, 4.938, 22.469], [1.724, 5.317, 14.607], [5.831, 3.043, 19.219], [3.832, 7.955, 20.254], [8.303, 3.838, 16.571], [4.249, 6.402, 11.595], [5.769, 4.247, 20.528], [7.114, 7.269, 19.698], [3.024, 1.904, 19.37], [7.508, 5.942, 18.721], [7.492, 4.701, 22.651], [3.117, 8.571, 18.746]]}, "notes_on_the_results": {"note": "This is one small cell. Its step scatters from cell to cell by 0.6 to 1.2 V, depending on the layer, so only the mean of many is a prediction. A state's shares are as the DFT code divides it among the atoms, and another division would give other shares. In 25 of the 108 cells in the mean, cutting 3 bonds or fewer would part the two films. The other 83 have a mean shift of −0.36 ± 0.10 V."}, "run_times": ["melt and quench of 2 cells with the learned potential PET-MAD, 64 runs (192 atoms): 2,823 to 6,207 s each on 4 vCPUs (AMD EPYC, Intel Xeon).", "r²SCAN relaxation, 128 runs (192 atoms): 179 to 1,510 s each on 16 vCPUs (AMD EPYC, Intel Xeon).", "HSE06 single point, 4 runs (192 atoms): 663 to 1,367 s each on 16 vCPUs (AMD EPYC, Intel Xeon)."]}